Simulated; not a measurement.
{"material": "amorphous Nd₀.₅Zn₀.₅O₀.₉₁N₀.₂₃ on monolayer WSe₂", "family": "amorphous insulators on monolayer channels", "design": {"channel": "WSe2", "host": "Zn", "guest": "Nd", "share": 0.5, "nitrogen": 0.2}, "what": "one periodic stack of amorphous Nd₀.₅Zn₀.₅O₀.₉₁N₀.₂₃ and monolayer WSe₂, with two interfaces", "formula": "Nd31W12Zn31H8N15O59Se24", "method": "A stack is periodic, with one perfect trigonal prismatic sheet of 12 formula units between the two faces of a film of the insulator. The film was melted and quenched alone by the learned potential PET-MAD, with every mass set to 25 u, and four hydrogens on each face, which extra anions balance (two H₂O in an oxide). Restraints kept it within 21 Å, the anions apart, and each hydrogen on an anion near its face. That potential, with D3's dispersion, laid the sheet on the film and set the stack's height. Then r²SCAN+rVV10 relaxed its atoms for up to about eight steps at Γ, and r²SCAN at one other k-point lined up the sheet and the film's middle by the potentials at their atoms. The insulator's edges are medians over 5 cells of the glass alone, which PET-MAD quenched and r²SCAN relaxed. They are from PBE0 with 1/ε∞ of exact exchange, in one snapshot of PET-MAD's zero-point and 300 K vibrations. The sheet is cut from the 2H crystal, as r²SCAN+rVV10 relaxes that. Its edges are the free sheet's in HSE06, each moved as spin–orbit coupling moves r²SCAN's. The code is our DFT code, but for the crystal, the spin–orbit shifts and the glass's ε∞, which are VASP's.", "check_against_measurements": {"summary": "This method failed its check, against 20 barriers for holes by photoemission on MoS₂ and WS₂ of one or more layers. A change of insulator was 1.31 eV off (root mean square), where 0.5 was allowed and predicting no change gives 1.28. The values were 1.0 eV off, and the worst, one each of TiO₂ and ZnO, 2.5 eV. Three changes of channel on silica were 0.95 eV off, against 0.57. Six conduction edges by internal photoemission were from 0.4 eV too low to 1.4 eV too high. These figures are from before hydrogen was tethered to the anions in the melt. The channel's gap, which the barrier for electrons subtracts, is unchecked, as are the density, the permittivity and the bonds.", "properties": {}}, "known_limit": "Where our DFT code holds a lanthanide's 4f shell in the core, it uses pslibrary's PAW files with an added f projector. That projector was set by agreement with VASP, so a repeat in VASP isn't wholly independent.", "caveats": ["The barriers rest on the dipoles of the film's faces, which the potential and the assumed amount of hydrogen set, and the standard errors leave that out. The potential feels no long-range field, and nothing keeps a film unpolarised. So a stack's barriers are for the film's middle, between faces whose own can differ by 2 eV. An insulator that is grown on a sheet may meet it quite differently, and its screening of the sheet's gap isn't included.", "A stack has a gap if r²SCAN gives it over 0.3 eV at its one k-point. The others are averaged in, and the mean is unsound if they are the majority.", "The learned potential treated Nd as La. DFT has Nd with its 4f shell in the core, so the edges leave out any 4f levels.", "By our own rule, a cell is partly crystallised if its cations' strongest Bragg peak is over half a perfect crystal's. Glassy ones have 0.15 to 0.4 of it, and some lie between.", "The hybrid's gaps of these glasses can miss those of real films by about 2 eV either way. Silica's is 9.9 eV against a measured 8.9 (Afanas'ev and Stesmans, 2000).", "The quick quench leaves defects in some films, such as molecules of water, or silicon with under four anions."], "this_stack": {"electron_barrier_ev": -0.043, "hole_barrier_ev": 1.415, "r2scan_gap_at_one_k_point_ev": 0.241}, "mean_of_all_stacks": {"electron_barrier_ev": 1.519, "hole_barrier_ev": -0.146, "percent_with_a_gap": 81.25}, "partly_crystallised": false, "strongest_bragg_peak_of_the_cations": 0.152, "closest_pair_across_without_hydrogen": {"atoms": "Se–O", "angstrom": 3.15}, "hydrogens_on_no_anion": 0, "oxygens_with_two_or_more_hydrogens": 0, "quench_ps": 15.3, "structure_from_learned_potential": {"lattice_angstrom": [[11.424, 0.0, 0.0], [-5.712, 9.894, 0.0], [0.0, 0.0, 27.214]], "sites_fractional": [["W", 0.1702, 0.6415, 0.0601], ["Se", 0.8365, 0.3075, 0.9974], ["Se", 0.8358, 0.3068, 0.1209], ["W", 0.337, 0.9753, 0.0604], ["Se", 0.0023, 0.642, 0.9991], ["Se", 0.0026, 0.6412, 0.1203], ["W", 0.1701, 0.1409, 0.0602], ["Se", 0.8369, 0.8077, 0.9979], ["Se", 0.8364, 0.8097, 0.118], ["W", 0.3383, 0.4741, 0.0605], ["Se", 0.0054, 0.1416, 0.9977], ["Se", 0.0022, 0.1403, 0.1205], ["W", 0.5034, 0.8082, 0.0592], ["Se", 0.1702, 0.471, 0.0007], ["Se", 0.1689, 0.4732, 0.121], ["W", 0.5035, 0.308, 0.0595], ["Se", 0.1731, 0.9766, 0.9992], ["Se", 0.1703, 0.9749, 0.1218], ["W", 0.6685, 0.6405, 0.0587], ["Se", 0.3359, 0.3067, 0.9994], ["Se", 0.3373, 0.3072, 0.1215], ["W", 0.8373, 0.9769, 0.058], ["Se", 0.5015, 0.6407, 0.998], ["Se", 0.5048, 0.6429, 0.1207], ["W", 0.6713, 0.142, 0.0588], ["Se", 0.3359, 0.8092, 0.9995], ["Se", 0.3374, 0.808, 0.1213], ["W", 0.8357, 0.4727, 0.0594], ["Se", 0.503, 0.1411, 0.9983], ["Se", 0.5061, 0.1425, 0.1203], ["W", 0.0062, 0.8107, 0.0595], ["Se", 0.6701, 0.4737, 0.9983], ["Se", 0.6701, 0.4757, 0.1202], ["W", 0.0005, 0.3052, 0.0596], ["Se", 0.6693, 0.9745, 0.997], ["Se", 0.6714, 0.9751, 0.1195], ["Zn", 0.6603, 0.1508, 0.3642], ["O", 0.7139, 0.005, 0.3427], ["O", 0.1752, 0.6237, 0.6841], ["N", 0.0748, 0.1322, 0.6567], ["Nd", 0.3558, 0.9805, 0.4215], ["O", 0.239, 0.2345, 0.5443], ["O", 0.9578, 0.4315, 0.7538], ["Nd", 0.1664, 0.6157, 0.9044], ["O", 0.2808, 0.8597, 0.757], ["O", 0.3872, 0.0771, 0.8436], ["Nd", 0.5034, 0.7334, 0.436], ["O", 0.626, 0.9656, 0.2374], ["O", 0.3788, 0.7867, 0.3827], ["Nd", 0.0628, 0.3869, 0.6802], ["O", 0.1238, 0.7189, 0.8426], ["Zn", 0.0002, 0.0306, 0.2853], ["O", 0.8993, 0.0214, 0.2291], ["O", 0.5856, 0.1815, 0.5686], ["O", 0.963, 0.4178, 0.2546], ["O", 0.1781, 0.4498, 0.603], ["Nd", 0.9579, 0.9443, 0.7202], ["N", 0.0037, 0.5908, 0.5699], ["N", 0.0169, 0.8945, 0.8869], ["Nd", 0.0454, 0.3032, 0.5385], ["O", 0.9252, 0.9607, 0.4014], ["Zn", 0.0855, 0.3876, 0.3035], ["Nd", 0.9265, 0.1665, 0.3958], ["O", 0.1051, 0.2917, 0.4566], ["O", 0.7042, 0.2572, 0.301], ["Nd", 0.6846, 0.1146, 0.6871], ["Nd", 0.4688, 0.6524, 0.856], ["Nd", 0.5484, 0.3091, 0.6307], ["Nd", 0.248, 0.8652, 0.6718], ["Nd", 0.393, 0.4956, 0.5793], ["O", 0.3568, 0.4828, 0.4079], ["Nd", 0.1929, 0.2885, 0.8132], ["O", 0.4875, 0.9177, 0.6844], ["O", 0.9844, 0.2218, 0.8677], ["Nd", 0.8165, 0.1588, 0.2517], ["Zn", 0.2173, 0.4948, 0.4515], ["Nd", 0.7245, 0.8087, 0.2279], ["Nd", 0.841, 0.3215, 0.8268], ["O", 0.1246, 0.8152, 0.4056], ["O", 0.5848, 0.2452, 0.7054], ["N", 0.3978, 0.0806, 0.2384], ["Zn", 0.5982, 0.4864, 0.8383], ["N", 0.3341, 0.8074, 0.5918], ["O", 0.4421, 0.3214, 0.3082], ["O", 0.0024, 0.0417, 0.8012], ["Zn", 0.7152, 0.6263, 0.5432], ["Zn", 0.0864, 0.0423, 0.522], ["N", 0.6983, 0.6698, 0.7188], ["Nd", 0.1475, 0.6491, 0.3579], ["N", 0.3573, 0.5852, 0.5038], ["O", 0.1511, 0.0248, 0.3117], ["Zn", 0.8381, 0.9025, 0.574], ["Zn", 0.7337, 0.7192, 0.784], ["Nd", 0.1626, 0.9363, 0.8139], ["Zn", 0.8993, 0.4191, 0.4204], ["O", 0.4375, 0.4203, 0.7918], ["Nd", 0.0234, 0.6962, 0.4888], ["Nd", 0.4887, 0.2358, 0.7791], ["Nd", 0.3621, 0.0154, 0.5485], ["Nd", 0.3273, 0.3011, 0.4594], ["O", 0.5066, 0.6635, 0.6375], ["Zn", 0.2057, 0.1526, 0.6103], ["O", 0.5573, 0.7195, 0.2862], ["N", 0.9243, 0.0484, 0.5288], ["Zn", 0.7692, 0.6167, 0.3356], ["Nd", 0.8704, 0.9659, 0.8696], ["O", 0.01, 0.7753, 0.6778], ["Nd", 0.4326, 0.5176, 0.3269], ["O", 0.8757, 0.2562, 0.6284], ["O", 0.5668, 0.4501, 0.5382], ["Zn", 0.1705, 0.6241, 0.6031], ["N", 0.6405, 0.0646, 0.8295], ["Zn", 0.8436, 0.4459, 0.3096], ["O", 0.0864, 0.5522, 0.4436], ["O", 0.7805, 0.4659, 0.6419], ["Nd", 0.8418, 0.5607, 0.7243], ["Nd", 0.4516, 0.5547, 0.7194], ["Zn", 0.7606, 0.8553, 0.3555], ["O", 0.2495, 0.5471, 0.3096], ["O", 0.8258, 0.7359, 0.4874], ["N", 0.4709, 0.4424, 0.8931], ["O", 0.8148, 0.5153, 0.4479], ["O", 0.4683, 0.0633, 0.3468], ["O", 0.9627, 0.4086, 0.3553], ["Zn", 0.4463, 0.9645, 0.8673], ["O", 0.4271, 0.7039, 0.7752], ["O", 0.9423, 0.4753, 0.8864], ["N", 0.8037, 0.7377, 0.5977], ["Zn", 0.5032, 0.8296, 0.6243], ["O", 0.2535, 0.1409, 0.7556], ["O", 0.4473, 0.9051, 0.4894], ["Zn", 0.5183, 0.2086, 0.291], ["Zn", 0.4651, 0.881, 0.7545], ["O", 0.1571, 0.9332, 0.5068], ["O", 0.9365, 0.7496, 0.783], ["O", 0.3987, 0.793, 0.8863], ["O", 0.1411, 0.7663, 0.2845], ["Zn", 0.0764, 0.9431, 0.3812], ["Zn", 0.2988, 0.1847, 0.341], ["Zn", 0.9543, 0.7119, 0.2768], ["O", 0.7534, 0.224, 0.4251], ["O", 0.3885, 0.37, 0.6591], ["Nd", 0.8878, 0.6471, 0.8643], ["O", 0.8405, 0.2881, 0.5256], ["O", 0.7037, 0.9635, 0.604], ["Zn", 0.2338, 0.2361, 0.7005], ["O", 0.865, 0.8243, 0.3016], ["O", 0.824, 0.0358, 0.7057], ["N", 0.7052, 0.7215, 0.8507], ["Zn", 0.9336, 0.6776, 0.6145], ["Nd", 0.1833, 0.6245, 0.7747], ["O", 0.6954, 0.9253, 0.4587], ["O", 0.2067, 0.3833, 0.7393], ["O", 0.4482, 0.1779, 0.4734], ["O", 0.2219, 0.5055, 0.8442], ["O", 0.2403, 0.1232, 0.4052], ["Nd", 0.6634, 0.3256, 0.4963], ["N", 0.6571, 0.6598, 0.3778], ["N", 0.7217, 0.4371, 0.8098], ["Zn", 0.6959, 0.7103, 0.6526], ["Zn", 0.3586, 0.7373, 0.5315], ["Nd", 0.6903, 0.0475, 0.5254], ["O", 0.0038, 0.198, 0.3132], ["O", 0.8456, 0.6792, 0.2191], ["N", 0.6264, 0.0597, 0.7847], ["Zn", 0.8965, 0.0926, 0.6364], ["Zn", 0.8702, 0.4062, 0.5916], ["Zn", 0.7441, 0.629, 0.4297], ["O", 0.3255, 0.0833, 0.6247], ["Zn", 0.234, 0.9486, 0.2702], ["Nd", 0.4894, 0.8723, 0.3016], ["Zn", 0.8552, 0.9149, 0.4699], ["H", 0.4433, 0.0413, 0.2172], ["H", 0.8626, 0.6324, 0.1932], ["H", 0.0195, 0.4944, 0.2342], ["H", 0.3757, 0.135, 0.2144], ["H", 0.0071, 0.2746, 0.8975], ["H", 0.518, 0.4701, 0.9263], ["H", 0.4161, 0.3399, 0.8961], ["H", 0.0658, 0.9056, 0.9195]]}, "structure_after_r2scan": {"lattice_angstrom": [[11.424, 0.0, 0.0], [-5.712, 9.894, 0.0], [0.0, 0.0, 27.214]], "sites_fractional": [["W", 0.1792, 0.6423, 0.0585], ["Se", 0.8444, 0.3094, 0.9958], ["Se", 0.846, 0.31, 0.1202], ["W", 0.3465, 0.9772, 0.0592], ["Se", 0.013, 0.6464, 0.9974], ["Se", 0.013, 0.6444, 0.119], ["W", 0.1721, 0.1325, 0.0586], ["Se", 0.8436, 0.8064, 0.9978], ["Se", 0.8428, 0.8089, 0.1177], ["W", 0.3673, 0.4919, 0.0585], ["Se", 0.0114, 0.1401, 0.9958], ["Se", 0.0102, 0.1409, 0.1196], ["W", 0.5146, 0.8063, 0.0584], ["Se", 0.1838, 0.4719, 0.9993], ["Se", 0.1823, 0.4728, 0.1176], ["W", 0.511, 0.3075, 0.0584], ["Se", 0.1849, 0.9774, 0.9956], ["Se", 0.1824, 0.9769, 0.1227], ["W", 0.6663, 0.6391, 0.0581], ["Se", 0.3416, 0.3074, 0.999], ["Se", 0.3429, 0.3083, 0.119], ["W", 0.8459, 0.9779, 0.0574], ["Se", 0.5157, 0.6504, 0.9923], ["Se", 0.5185, 0.6509, 0.1249], ["W", 0.6819, 0.1436, 0.0581], ["Se", 0.346, 0.8098, 0.9978], ["Se", 0.3454, 0.8073, 0.12], ["W", 0.8468, 0.4756, 0.0579], ["Se", 0.513, 0.1421, 0.9971], ["Se", 0.5149, 0.1437, 0.1197], ["W", 0.0216, 0.819, 0.0584], ["Se", 0.6785, 0.4746, 0.9972], ["Se", 0.6784, 0.4749, 0.119], ["W", 0.0054, 0.3026, 0.0578], ["Se", 0.6783, 0.9753, 0.996], ["Se", 0.6803, 0.9749, 0.1197], ["Zn", 0.6549, 0.1521, 0.3702], ["O", 0.7116, 0.0098, 0.3432], ["O", 0.1749, 0.6344, 0.683], ["N", 0.095, 0.0945, 0.6624], ["Nd", 0.351, 0.98, 0.4229], ["O", 0.2327, 0.2443, 0.5466], ["O", 0.9734, 0.4531, 0.7534], ["Nd", 0.1738, 0.6186, 0.9007], ["O", 0.2945, 0.878, 0.7549], ["O", 0.3974, 0.0784, 0.8412], ["Nd", 0.498, 0.7265, 0.4374], ["O", 0.6178, 0.9654, 0.241], ["O", 0.3743, 0.7828, 0.3867], ["Nd", 0.0597, 0.4077, 0.681], ["O", 0.1379, 0.7344, 0.8424], ["Zn", 0.994, 0.0255, 0.2883], ["O", 0.892, 0.0243, 0.2345], ["O", 0.5848, 0.184, 0.568], ["O", 0.9518, 0.3997, 0.2592], ["O", 0.1733, 0.4552, 0.6026], ["Nd", 0.9472, 0.9165, 0.7181], ["N", 0.9946, 0.6063, 0.5678], ["N", 0.0267, 0.8995, 0.8828], ["Nd", 0.032, 0.2948, 0.5437], ["O", 0.9205, 0.9572, 0.4051], ["Zn", 0.0781, 0.3848, 0.3098], ["Nd", 0.9211, 0.1589, 0.4011], ["O", 0.0924, 0.2907, 0.4597], ["O", 0.6948, 0.2605, 0.3089], ["Nd", 0.6783, 0.0883, 0.666], ["Nd", 0.4707, 0.6479, 0.8487], ["Nd", 0.5498, 0.3034, 0.6325], ["Nd", 0.2541, 0.8735, 0.671], ["Nd", 0.3853, 0.49, 0.5798], ["O", 0.3539, 0.4727, 0.4126], ["Nd", 0.197, 0.2967, 0.8073], ["O", 0.4777, 0.9024, 0.6805], ["O", 0.9847, 0.2223, 0.8585], ["Nd", 0.8061, 0.1509, 0.2656], ["Zn", 0.2133, 0.493, 0.4567], ["Nd", 0.7171, 0.8152, 0.2296], ["Nd", 0.8508, 0.3323, 0.8223], ["O", 0.1253, 0.8155, 0.4091], ["O", 0.5721, 0.2046, 0.7001], ["N", 0.3917, 0.0713, 0.2442], ["Zn", 0.5958, 0.4701, 0.8376], ["N", 0.3138, 0.8075, 0.589], ["O", 0.4291, 0.3184, 0.3124], ["O", 0.0166, 0.0408, 0.7929], ["Zn", 0.7154, 0.6361, 0.5491], ["Zn", 0.0642, 0.0289, 0.529], ["N", 0.6894, 0.6479, 0.7165], ["Nd", 0.1456, 0.6457, 0.3638], ["N", 0.3627, 0.5923, 0.5051], ["O", 0.1425, 0.0153, 0.3142], ["Zn", 0.7965, 0.9154, 0.5801], ["Zn", 0.7113, 0.7039, 0.78], ["Nd", 0.178, 0.9506, 0.8123], ["Zn", 0.8972, 0.4126, 0.428], ["O", 0.437, 0.4435, 0.7929], ["Nd", 0.0157, 0.6997, 0.4888], ["Nd", 0.504, 0.2256, 0.7765], ["Nd", 0.3617, 0.0155, 0.5486], ["Nd", 0.3045, 0.285, 0.4615], ["O", 0.4958, 0.6564, 0.6368], ["Zn", 0.2223, 0.1611, 0.6105], ["O", 0.5537, 0.7153, 0.2894], ["N", 0.9107, 0.0502, 0.5307], ["Zn", 0.759, 0.6238, 0.3358], ["Nd", 0.8853, 0.9712, 0.8607], ["O", 0.0124, 0.7736, 0.6763], ["Nd", 0.4284, 0.5146, 0.332], ["O", 0.8987, 0.2434, 0.6259], ["O", 0.5717, 0.4534, 0.5472], ["Zn", 0.157, 0.6261, 0.6007], ["N", 0.647, 0.0899, 0.8253], ["Zn", 0.8355, 0.448, 0.315], ["O", 0.0853, 0.5561, 0.4475], ["O", 0.7847, 0.4458, 0.6452], ["Nd", 0.8483, 0.5624, 0.7223], ["Nd", 0.4426, 0.5483, 0.7169], ["Zn", 0.7552, 0.8564, 0.3601], ["O", 0.2457, 0.5413, 0.318], ["O", 0.8193, 0.7313, 0.4894], ["N", 0.4807, 0.455, 0.8925], ["O", 0.8086, 0.5117, 0.4505], ["O", 0.4633, 0.0567, 0.3504], ["O", 0.9575, 0.4131, 0.3601], ["Zn", 0.4641, 0.9654, 0.8614], ["O", 0.4262, 0.7036, 0.7686], ["O", 0.9473, 0.4892, 0.881], ["N", 0.8041, 0.7615, 0.6001], ["Zn", 0.471, 0.8073, 0.6202], ["O", 0.2818, 0.1656, 0.7621], ["O", 0.4485, 0.9166, 0.4891], ["Zn", 0.5085, 0.2057, 0.2962], ["Zn", 0.4813, 0.8921, 0.7518], ["O", 0.1509, 0.9369, 0.5116], ["O", 0.9601, 0.7518, 0.7766], ["O", 0.4032, 0.7881, 0.8798], ["O", 0.1255, 0.7545, 0.2923], ["Zn", 0.0686, 0.9368, 0.384], ["Zn", 0.2803, 0.1814, 0.3427], ["Zn", 0.9443, 0.7085, 0.2778], ["O", 0.7518, 0.2142, 0.4314], ["O", 0.3877, 0.3632, 0.6554], ["Nd", 0.9025, 0.6601, 0.8548], ["O", 0.8387, 0.3043, 0.5269], ["O", 0.6484, 0.9532, 0.5903], ["Zn", 0.2417, 0.2294, 0.7023], ["O", 0.8526, 0.82, 0.3046], ["O", 0.7989, 0.9841, 0.6872], ["N", 0.7152, 0.7406, 0.845], ["Zn", 0.939, 0.7046, 0.6117], ["Nd", 0.194, 0.6464, 0.7745], ["O", 0.6917, 0.9227, 0.4541], ["O", 0.2013, 0.3772, 0.7316], ["O", 0.4435, 0.1813, 0.4742], ["O", 0.2217, 0.5095, 0.8399], ["O", 0.2303, 0.1156, 0.4071], ["Nd", 0.6524, 0.3341, 0.5008], ["N", 0.6459, 0.6601, 0.3814], ["N", 0.7188, 0.4361, 0.8025], ["Zn", 0.6882, 0.7212, 0.6546], ["Zn", 0.3547, 0.7416, 0.5308], ["Nd", 0.686, 0.0598, 0.5152], ["O", 0.001, 0.1934, 0.3215], ["O", 0.8344, 0.6848, 0.2216], ["N", 0.6438, 0.0679, 0.7801], ["Zn", 0.9479, 0.1127, 0.6455], ["Zn", 0.8669, 0.4205, 0.5871], ["Zn", 0.7355, 0.6225, 0.4312], ["O", 0.3367, 0.0841, 0.6239], ["Zn", 0.2301, 0.936, 0.2764], ["Nd", 0.4921, 0.8706, 0.3073], ["Zn", 0.8452, 0.909, 0.4743], ["H", 0.4433, 0.0353, 0.2246], ["H", 0.8476, 0.6408, 0.1938], ["H", 0.0014, 0.4631, 0.2333], ["H", 0.3636, 0.1171, 0.2184], ["H", 0.0068, 0.2718, 0.8892], ["H", 0.5289, 0.4831, 0.9256], ["H", 0.4114, 0.355, 0.8979], ["H", 0.0726, 0.9005, 0.9151]]}, "definitions": "The barrier for holes is the channel's valence edge less the insulator's, and that for electrons is the insulator's conduction edge less the channel's. By our own rule, the glass's valence edge passes over one filled level for every 20 anions, which in oxides usually puts it 0.2 to 0.7 eV under the highest, and with nitrogen can put it further. Its conduction edge passes over up to as many empty levels that are spread over fewer than ten atoms.", "run_times": ["r²SCAN and HSE06 on the channel in our DFT code, 2 runs (3 to 12 atoms): 24 to 45 s each on 16 vCPUs (AMD EPYC, Intel Xeon).", "melt, quench and vibrations of the glass with PET-MAD, 6 runs (111 atoms): 987 to 1,291 s each on 4 vCPUs (Intel Xeon).", "r²SCAN relaxation of the glass in our DFT code, with no result: 482 s on 16 vCPUs (AMD EPYC).", "r²SCAN relaxation of the glass in our DFT code, 5 runs (111 atoms): 195 to 603 s each on 16 vCPUs (AMD EPYC).", "levels of the glass in our DFT code, once with HSE06 and twice with dielectric-dependent PBE0, 5 runs (111 atoms): 433 to 662 s each on 16 vCPUs (AMD EPYC, Intel Xeon).", "melt and quench of the film with PET-MAD, 16 runs (144 atoms): 1,011 to 2,957 s each on 4 vCPUs (AMD EPYC, Intel Xeon).", "relaxation of the sheet on the film with PET-MAD and D3, 16 runs (180 atoms): 258 to 596 s each on 4 vCPUs (AMD EPYC, Intel Xeon).", "r²SCAN+rVV10 relaxation of the stack in our DFT code, 16 runs (180 atoms): 125 to 251 s each on 16 vCPUs (AMD EPYC)."]}